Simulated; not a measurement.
{"formula": "Ba3SrCa2W2O12", "space_group": "P1", "property": "effective masses", "method": {"name": "r²SCAN without spin–orbit coupling or phonons, as the bare bands' conductivity masses, averaged over each edge's carriers at 300 K", "program": "The DFT code and BoltzTraP2 26.3.1", "known_error": "We have no test on bands as narrow as its holes', whose masses depend strongly on the functional, and whose real carriers often hop as small polarons, while in our tests the electrons' masses of 12 semiconductors were 8% off HSE06's."}, "notes": ["A carrier's mass is the harmonic mean over directions.", "The distance to the next band is the least at one k-point, among the states within 0.1 eV of the edge.", "The calculated cell is nearly 2 copies of a smaller one. That folds the bands, so the next band can be the same one, brought from another wavevector.", "The remaining notes are on the crystal's structure and ground state.", "In a wide-gap oxide of Ti, V, Nb, Ta, Mo or W, the gap in r²SCAN is typically 0 to 15% below the measured edge of absorption, by our tests."], "values": {"electron_mass_mₑ": 0.97, "electron_masses_by_direction_mₑ": {"at 27° from [01−1]": 0.77, "at 15° from the normal to the bc plane": 0.92, "at 5° from [111]": 1.4}, "electron_density_of_states_mass_mₑ": 1.6, "effective_density_of_conduction_states_at_300_K_per_cm3": 5.1e+19, "distance_to_the_next_conduction_band_eV": 0.42, "hole_mass_mₑ": 4.5, "hole_masses_by_direction_mₑ": {"at 19° from [1−10]": 3.9, "at 20° from [11−1]": 4.2, "at 5° from [011]": 5.9}, "hole_density_of_states_mass_mₑ": 10, "effective_density_of_valence_states_at_300_K_per_cm3": 8e+20, "distance_to_the_next_valence_band_eV": 0.0}, "structure": {"cell": {"a": 5.899, "b": 5.933, "c": 10.186, "alpha": 73.31, "beta": 73.38, "gamma": 60.28}, "sites": [["Ba", "1a", 0, 0, 0], ["Ba", "1a", 0.2483, 0.2528, 0.2497], ["Ba", "1a", 0.5037, 0.498, 0.4997], ["Sr", "1a", 0.7371, 0.7574, 0.7556], ["Ca", "1a", 0.3742, 0.3765, 0.8724], ["Ca", "1a", 0.8753, 0.8751, 0.3777], ["W", "1a", 0.1252, 0.1252, 0.6278], ["W", "1a", 0.6261, 0.6258, 0.123], ["O", "1a", -0.0036, 0.455, 0.501], ["O", "1a", 0.0731, 0.9653, 0.5067], ["O", "1a", 0.1542, 0.3104, 0.745], ["O", "1a", 0.2762, 0.7945, 0.7516], ["O", "1a", 0.2724, 0.7233, 0.2272], ["O", "1a", 0.4852, 0.0343, 0.5312], ["O", "1a", 0.5022, 0.956, -0.0042], ["O", "1a", 0.5616, 0.4726, 1.0036], ["O", "1a", 0.6925, 0.7811, 0.2413], ["O", "1a", 0.7498, 0.2914, 0.2473], ["O", "1a", 0.7749, 0.1886, 0.7291], ["O", "1a", 0.9816, 0.5292, 0.0221]], "relaxed_in": "r²SCAN", "starting_structure": "a calculated one from the Materials Project"}, "ground_state": {"method": "r²SCAN", "program": "dft", "energy_above_hull_meV_per_atom": 8, "magnetic_order": "none"}, "run_times": {"this_property": ["r²SCAN single point with band energies, 5 runs (20 atoms, 32 k-points): from 29 s (bands at 99 k-points) to 57 s (bands at 320 k-points) on 16 vCPUs (AMD EPYC), summing to 3.7 min.", "BoltzTraP2, band interpolation and Boltzmann transport (20 atoms, 12 bands, 623 irreducible k-points): 10 s on 4 vCPUs (Intel Xeon).", "Together these used 60 vCPU-minutes."]}}